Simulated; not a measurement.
{"material": "Er₅Si₃ on InAlAs₂(110)", "family": "metallic compounds on III–V and II–VI semiconductors", "design": {"semiconductor": "InAlAs2", "face": "(110)", "contact": "Er5Si3"}, "name": "Er₅Si₃ on InAlAs₂(110)", "semiconductor": "InAlAs2", "semiconductor_face": "(110)", "contact": "Er5Si3", "contact_structure": "Mn₅Si₃ type", "contact_space_group": "P6_3/mcm", "spin": "none, so any magnetic order is left out", "terminating_element": null, "segregated_element": null, "method": "Periodic cells of alternating semiconductor and contact, each with two interfaces and its own orientation of the contact, which takes the strain. The learned potential PET-MAD chose each cell's endings and arrangement. Our DFT code then relaxed all but the semiconductor's middle in r²SCAN (PAW, 480 eV). A barrier joins r²SCAN's Fermi level to the bulk's HSE06 band edges through the electrostatic potential in that middle, with spin–orbit coupling in the valence edge. It and the interface energy are means of the cell's two interfaces. The interface energy is against the bulk semiconductor and the strained contact, whose strain energy is the learned potential's, at the chemical potentials given, which are in the middle of any range that is left free, and against the pure element for any added atoms. That with no reservoir has each cell at the potentials that favour it least, of those that the two crystals allow with the difference between the two mixed elements held as given. A relaxation has settled once its forces are under 0.12 eV/Å and the next step promises under 0.03 eV, or once they are under 0.35 eV/Å and two steps have gained under 0.03 eV.", "check_against_measurements": {"summary": "This method failed its comparison with measurements on such contacts. Against 47 published barriers of cleanly laid contacts on III–V crystals, nearly all pure metals and two on an antimony-covered face, it was 0.30 eV off (root mean square), and 0.19 eV too low on average. The difference between two contacts on one crystal was 0.22 eV off, which is worse than the 0.17 eV of predicting none, though the difference between two semiconductors under one metal did beat that. These compounds, the ordered alloys and interface energies are unchecked. So these values are this method's, and aren't known to be a real contact's.", "properties": {}}, "known_limit": "Where our DFT code holds a lanthanide's 4f shell in the core, it uses pslibrary's PAW files with an added f projector. That projector was set by agreement with VASP, so a repeat in VASP isn't wholly independent.", "notes": ["arsenic's chemical potential is against its layers as r²SCAN relaxed them, which lie much further apart than in grey arsenic", "the 4f electrons of Er are held in the core, as for a trivalent atom", "every interface is clean and at 0 K; the search lets the outer 3 to 4 Å of each crystal mix, which for a reactive metal can take up most or all of the contact, as that may be only 11 Å thick", "the search is short and can miss the lowest arrangement, and the barriers have no image lowering or band bending", "the k-mesh is shifted to leave out the zone's centre, so states at a band's very edge aren't sampled; a negative barrier means that the Fermi level lies in the band, and its size is rough", "VASP supplied the band edges' small steps from the k-mesh to the true extrema, and the spin–orbit shift", "the learned potential was given Y in place of Er", "the two mixed elements' chemical potentials differ as the energies of formation of InAs and AlAs do, or as nearly as the contact allows", "InAlAs₂ is an ordered crystal, which stands for the alloy with equal parts"], "caution": "Some of these results are doubtful; see the notes after them.", "electron_barrier_eV": 0.03, "hole_barrier_eV": 1.33, "hse06_band_gap_eV": 1.36, "interface_energy_J_per_m2": -0.61, "interface_energy_with_no_reservoir_J_per_m2": 0.05, "values_are": "means over the cells", "cells_without_a_result": 0, "barrier_standard_error_eV": 0.14, "barrier_standard_error_is": "from the 0.14 eV by which such a contact's cells usually scatter", "chemical_potentials_against_the_elements_eV": {"In": -0.37, "Al": -0.85, "As": -0.37, "Er": -0.64, "Si": -1.06}, "cells": [{"contact_face": "(10-10)", "contact_strains_percent": [-0.2, -5.8], "area_angstrom2": 49.0, "formula": "Al12As27Er24In11Si12", "electron_barrier_eV": 0.03, "hole_barrier_eV": 1.33, "interface_energy_J_per_m2": -0.61, "rough_electron_barriers_at_the_semiconductors_upper_and_lower_faces_from_the_field_in_its_middle_eV": [-0.09, 0.15], "k_mesh": [4, 4, 1], "largest_force_eV_per_angstrom": 0.061, "relaxation_settled": true, "thickest_mixed_layer_angstrom": 2.4, "contact_atoms": 36, "contact_atoms_over_3.6_angstrom_from_the_semiconductors": 22, "structure_from_the_learned_potential": {"lattice_angstrom": [[0.0, 5.901, 0.0], [-8.311, 0.0, 0.0], [3.036, -1.503, 42.624]], "species": ["Er", "Er", "Si", "Si", "As", "In", "Er", "Er", "Er", "As", "As", "Al", "As", "As", "Al", "As", "As", "In", "In", "Al", "Al", "As", "As", "As", "As", "In", "In", "Al", "As", "Al", "As", "As", "As", "In", "In", "Al", "As", "Al", "As", "As", "As", "In", "In", "Al", "As", "Al", "As", "As", "As", "In", "In", "Al", "Al", "Er", "As", "As", "As", "As", "Er", "Er", "Er", "Er", "Si", "Si", "Si", "Er", "Si", "Er", "Er", "Er", "Si", "Si", "Er", "Er", "Er", "Er", "Er", "Er", "Si", "Si", "Si", "Si", "Er", "Er", "Er", "Er"], "cartesian_positions_angstrom": [[-0.959, 1.844, -16.445], [-5.219, 5.004, -16.429], [-6.297, 2.097, -16.414], [-8.21, 4.76, -16.41], [-3.076, 3.448, -16.228], [-7.269, 0.403, -14.355], [-4.323, 1.963, -14.178], [-1.952, 5.036, -14.17], [-7.294, 3.37, -13.669], [-4.744, 4.799, -13.495], [-1.621, 2.219, -13.54], [-8.191, 5.752, -11.566], [-6.288, 1.587, -11.554], [-2.082, 1.126, -11.402], [-4.403, 5.896, -11.335], [-8.267, 4.568, -9.375], [-4.157, 4.541, -9.315], [-2.031, 2.974, -9.394], [-6.236, 2.944, -9.31], [-0.009, 5.89, -7.265], [-4.148, 5.914, -7.242], [-2.074, 1.363, -7.31], [-6.237, 1.324, -7.27], [-4.156, 4.554, -5.194], [0.0, 4.554, -5.194], [-6.233, 2.951, -5.194], [-2.078, 2.951, -5.194], [-4.156, 0.0, -3.117], [-6.233, 1.348, -3.117], [0.0, 0.0, -3.117], [-2.078, 1.348, -3.117], [-4.156, 4.554, -1.039], [0.0, 4.554, -1.039], [-6.233, 2.951, -1.039], [-2.078, 2.951, -1.039], [-4.156, 0.0, 1.039], [-6.233, 1.348, 1.039], [0.0, 0.0, 1.039], [-2.078, 1.348, 1.039], [-4.156, 4.554, 3.117], [0.0, 4.554, 3.117], [-6.233, 2.951, 3.117], [-2.078, 2.951, 3.117], [-4.156, 0.0, 5.194], [-6.233, 1.348, 5.194], [0.0, 0.0, 5.194], [-2.078, 1.348, 5.194], [-8.241, 4.576, 7.286], [-4.226, 4.574, 7.3], [-2.074, 2.96, 7.319], [-6.237, 2.754, 7.301], [-3.263, 5.531, 9.399], [-0.842, 5.614, 9.361], [-6.238, 4.726, 9.689], [-2.08, 1.884, 9.71], [-6.296, 1.744, 9.716], [-4.173, 4.853, 11.578], [-0.023, 4.849, 11.557], [-4.207, 1.918, 11.734], [-8.298, 1.917, 11.843], [-2.071, 4.853, 13.46], [-6.279, 4.947, 13.503], [-2.236, 1.944, 13.95], [-6.113, 1.938, 13.984], [-2.508, 0.436, 15.865], [-8.349, 1.921, 15.819], [-5.917, 3.431, 15.898], [-0.058, 4.881, 16.64], [-5.27, 0.488, 16.67], [-3.147, 3.366, 16.618], [-7.477, 0.665, 18.687], [-0.951, 3.194, 18.68], [-2.247, 0.505, 18.696], [-6.177, 3.355, 18.712], [-5.256, 0.449, 20.527], [-3.171, 3.413, 20.523], [-0.057, 1.929, 21.308], [-0.062, 4.881, 21.02], [-2.615, 0.435, 21.569], [-5.808, 3.433, 21.578], [-6.746, 0.399, 23.267], [-1.677, 3.454, 23.266], [-4.216, 1.93, 23.641], [-4.203, 4.882, 23.72], [-1.111, 0.47, 24.275], [-7.312, 3.391, 24.257]]}, "structure_relaxed_in_r2scan": {"lattice_angstrom": [[0.0, 5.901, 0.0], [-8.311, 0.0, 0.0], [3.034, -1.526, 42.297]], "species": ["Er", "Er", "Si", "Si", "As", "In", "Er", "Er", "Er", "As", "As", "Al", "As", "As", "Al", "As", "As", "In", "In", "Al", "Al", "As", "As", "As", "As", "In", "In", "Al", "As", "Al", "As", "As", "As", "In", "In", "Al", "As", "Al", "As", "As", "As", "In", "In", "Al", "As", "Al", "As", "As", "As", "In", "In", "Al", "Al", "Er", "As", "As", "As", "As", "Er", "Er", "Er", "Er", "Si", "Si", "Si", "Er", "Si", "Er", "Er", "Er", "Si", "Si", "Er", "Er", "Er", "Er", "Er", "Er", "Si", "Si", "Si", "Si", "Er", "Er", "Er", "Er"], "cartesian_positions_angstrom": [[-0.989, 1.871, -16.378], [-5.213, 5.003, -16.336], [-6.345, 2.176, -16.366], [-8.189, 4.696, -16.367], [-3.089, 3.452, -16.176], [-7.281, 0.434, -14.419], [-4.276, 1.948, -14.183], [-1.976, 5.035, -14.217], [-7.278, 3.406, -13.733], [-4.696, 4.764, -13.452], [-1.578, 2.221, -13.51], [-8.175, 5.71, -11.588], [-6.287, 1.59, -11.609], [-2.066, 1.1, -11.392], [-4.391, 5.914, -11.344], [-8.289, 4.564, -9.353], [-4.169, 4.55, -9.318], [-2.05, 2.965, -9.431], [-6.246, 2.947, -9.359], [-0.013, 5.901, -7.278], [-4.149, 5.915, -7.262], [-2.081, 1.378, -7.305], [-6.237, 1.341, -7.28], [-4.156, 4.554, -5.194], [0.0, 4.554, -5.194], [-6.233, 2.951, -5.194], [-2.078, 2.951, -5.194], [-4.156, 0.0, -3.117], [-6.233, 1.348, -3.117], [0.0, 0.0, -3.117], [-2.078, 1.348, -3.117], [-4.156, 4.554, -1.039], [0.0, 4.554, -1.039], [-6.233, 2.951, -1.039], [-2.078, 2.951, -1.039], [-4.156, 0.0, 1.039], [-6.233, 1.348, 1.039], [0.0, 0.0, 1.039], [-2.078, 1.348, 1.039], [-4.156, 4.554, 3.117], [0.0, 4.554, 3.117], [-6.233, 2.951, 3.117], [-2.078, 2.951, 3.117], [-4.156, 0.0, 5.194], [-6.233, 1.348, 5.194], [0.0, 0.0, 5.194], [-2.078, 1.348, 5.194], [-8.234, 4.566, 7.266], [-4.237, 4.579, 7.3], [-2.082, 2.971, 7.381], [-6.227, 2.759, 7.325], [-3.24, 5.42, 9.478], [-0.849, 5.532, 9.39], [-6.24, 4.844, 9.719], [-2.08, 1.838, 9.754], [-6.278, 1.834, 9.771], [-4.217, 4.863, 11.652], [0.002, 4.877, 11.594], [-4.2, 1.922, 11.768], [-8.324, 1.927, 11.844], [-2.049, 4.87, 13.452], [-6.312, 4.967, 13.53], [-2.216, 1.979, 13.924], [-6.128, 1.944, 13.958], [-2.535, 0.46, 15.816], [-8.349, 1.92, 15.791], [-5.887, 3.414, 15.851], [-0.055, 4.887, 16.513], [-5.281, 0.499, 16.618], [-3.134, 3.382, 16.579], [-7.533, 0.687, 18.576], [-0.888, 3.175, 18.568], [-2.258, 0.536, 18.604], [-6.158, 3.336, 18.625], [-5.269, 0.426, 20.362], [-3.151, 3.429, 20.371], [-0.041, 1.931, 21.16], [-0.079, 4.882, 20.805], [-2.593, 0.409, 21.455], [-5.831, 3.486, 21.463], [-6.728, 0.36, 23.023], [-1.7, 3.452, 23.031], [-4.245, 1.925, 23.339], [-4.183, 4.878, 23.612], [-1.099, 0.446, 24.08], [-7.34, 3.398, 24.053]]}}], "notes_on_the_results": {"notes": ["in cell 1 the two interfaces together are rich in the semiconductor's anions, as the search could choose among a face's endings and add atoms; a real contact with fewer to draw on could have another barrier", "at electron barriers under 0.08 eV the Fermi level is inside r²SCAN's own conduction band, whose electrons may hold the barrier up", "in its cell the two crystals have mixed, so the interface isn't abrupt: the barrier there is that of the mixed layer found, and not of the contact's own crystal and face, and the interface energy includes the heat of that reaction, as far as this thin cell and short search let it go", "the search could add or remove atoms at the chemical potentials given, as if from a reservoir, and the interface energy includes what that gained; had the two crystals been their only source, with pure elements left over or the alloy's proportions shifted, the same cells would give 0.05 J/m², or less if those elements reacted in turn"]}, "run_times": ["structure search with the learned potential PET-MAD (86 atoms): 494 s on 16 vCPUs (AMD EPYC).", "r²SCAN relaxation in our DFT code (86 atoms): 85 s on 16 vCPUs (Intel Xeon).", "r²SCAN single point in our DFT code (86 atoms): 390 s on 16 vCPUs (Intel Xeon)."]}